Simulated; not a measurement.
{"formula": "CaAgSb", "space_group": "P2_1/m", "property": "relaxed structure and formation energy", "method": {"name": "r²SCAN+rVV10", "program": "dft"}, "notes": ["A learned potential took the relaxation's first steps, and DFT finished it. No distortion of lower symmetry was looked for, except any that an order of spins or orbitals brings, so the crystal may be unstable against one.", "The values with spin–orbit coupling rest on a further run, with no atom moved. All the others leave it out.", "The hull is built from a list of measured and predicted phases of these elements, in the same method. Most of those were relaxed by a learned potential and then loosely by DFT, which in a few left the potential's cell as it was.", "In our tests the cohesive energies of 22 transition metals missed by 0.4 eV per atom on average, and a compound carries its elements' errors in proportion.", "A label such as Ca1 counts that element's sites, in the structure's order.", "The formation energy is relative to fcc Ca, fcc Ag and rhombohedral Sb."], "caution": "Some of these results are doubtful; see the notes after them.", "values": {"formation_energy_eV_per_atom": -0.802, "energy_above_hull_meV_per_atom": 0, "cohesive_energy_eV_per_atom": 3.53, "band_gap_eV": 0.31, "gap_is_direct": false, "least_direct_gap_eV": 0.35, "density_g_per_cm3": 6.11, "volume_Å3_per_atom": 24.45, "magnetic_order": "none", "formation_energy_with_spin_orbit_eV_per_atom": -0.801, "band_gap_with_spin_orbit_eV": 0.26, "least_direct_gap_with_spin_orbit_eV": 0.3, "dimensions_of_bonding": 3, "is_polar": false, "nearest_neighbours_Å": {"Ag–Sb": 2.84, "Ca–Sb": 3.16}, "neighbours": {"Ca1": "5 Sb (3 at 3.16 and 2 at 3.21 Å), 5 Ag (2 at 3.34, 2 at 3.57 and 1 at 3.62 Å) and 5 Ca at 3.87 to 4.01 Å", "Ca2": "5 Sb (1 at 3.18, 2 at 3.19 and 2 at 3.21 Å), 6 Ag at 3.30 to 3.71 Å and 4 Ca (1 at 3.89, 1 at 3.94 and 2 at 3.96 Å)", "Ca3": "5 Sb (1 at 3.16, 2 at 3.21 and 2 at 3.24 Å), 7 Ag at 3.26 to 3.56 Å and 3 Ca (1 at 3.87 and 2 at 3.89 Å)", "Ag1": "4 Sb (2 at 2.86, 1 at 2.87 and 1 at 2.90 Å), 1 Ag at 3.10 Å and 7 Ca at 3.34 to 3.71 Å", "Ag2": "4 Sb (1 at 2.86 and 3 at 2.94 Å), 3 Ag (1 at 3.10 and 2 at 3.21 Å) and 5 Ca (1 at 3.30, 2 at 3.37 and 2 at 3.54 Å)", "Ag3": "4 Sb (1 at 2.84, 2 at 2.85 and 1 at 2.92 Å), 6 Ca at 3.26 to 3.62 Å and 2 Ag at 3.30 Å", "Sb1": "4 Ag (2 at 2.85, 1 at 2.87 and 1 at 2.92 Å) and 5 Ca (3 at 3.16 and 2 at 3.24 Å)", "Sb2": "5 Ag (2 at 2.86 and 3 at 2.94 Å) and 4 Ca (1 at 3.16, 1 at 3.18 and 2 at 3.21 Å)", "Sb3": "3 Ag (1 at 2.84, 1 at 2.86 and 1 at 2.90 Å) and 6 Ca (2 at 3.19 and 4 at 3.21 Å)"}, "lowest_mixture_of_other_formulas": [{"formula": "CaSb", "space_group": "P-62m", "share_of_atoms": 0.667, "formation_energy_eV_per_atom": -1.09, "structure_is_by_analogy": true}, {"formula": "Ag", "share_of_atoms": 0.333}], "energy_above_that_mixture_meV_per_atom": -75}, "measured": ["Measured on CaAgSb (Pnma): volume 24.75 Å³/atom (diffraction)."], "structure": {"cell": {"a": 7.518, "b": 4.55, "c": 12.864, "beta": 89.92}, "sites": [["Ca", "2e", 0.0224, 0.25, 0.1276], ["Ca", "2e", 0.1687, 0.25, 0.4215], ["Ca", "2e", 0.5238, 0.25, 0.2012], ["Ag", "2e", 0.1457, 0.25, 0.7098], ["Ag", "2e", 0.5013, 0.25, 0.5881], ["Ag", "2e", 0.6405, 0.25, 0.9568], ["Sb", "2e", 0.2563, 0.25, 0.9237], ["Sb", "2e", 0.7466, 0.25, 0.4097], ["Sb", "2e", 0.7648, 0.25, 0.748]], "relaxed_in": "r²SCAN+rVV10", "before_relaxation": {"source": "a calculated one from the Alexandria database", "space_group": "P2_1/m", "cell": {"a": 7.591, "b": 4.596, "c": 13.021, "beta": 90.03}, "sites": [["Ca", "2e", 0.024, 0.25, 0.1266], ["Ca", "2e", 0.169, 0.25, 0.4208], ["Ca", "2e", 0.5256, 0.25, 0.2023], ["Ag", "2e", 0.1435, 0.25, 0.7091], ["Ag", "2e", 0.5015, 0.25, 0.5892], ["Ag", "2e", 0.6404, 0.25, 0.9572], ["Sb", "2e", 0.2555, 0.25, 0.9227], ["Sb", "2e", 0.7472, 0.25, 0.4109], ["Sb", "2e", 0.7644, 0.25, 0.7488]]}}, "notes_on_the_results": {"notes": ["With a gap as narrow as this crystal's, r²SCAN+rVV10 can put the wrong valley lowest, as it does in Ge.", "Another structure of this formula, one built by analogy with a form of CaAgAs, in space group P-62m, lies 3 meV per atom below the crystal, which counts as a tie, and has nearly the same volume.", "Another structure of this formula, a measured one (COD 1509165) in space group Pnma, lies 5 meV per atom above the crystal, which counts as a tie, and has nearly the same volume.", "No moments survive from a start with parallel spins.", "The band gap is indirect, from Γ to a point near k = (0.13, 0, 0). At their nearest, the two edges' k-points lie 0.11 Å⁻¹ apart. The least direct gap lies at a point near k = (0.05, 0, −0.02). Here k is in the reciprocal axes of the conventional cell.", "Spin–orbit coupling changes the gap by at most a third, and on average narrows the direct gaps by under a third of the least one, so the bands are taken not to be inverted by it. Its band edges weren't searched for again with spin–orbit coupling, so its gap with that may be too wide.", "In r²SCAN+rVV10, a gap as narrow as this crystal's is often half the real one, or less."], "on_the_method": {"known_error": "On compounds with a large volume per atom in our tests, it missed measured formation enthalpies by 0.06 eV per atom and volumes by 1.7% on average. Its competing phases and elements may have used any of our builds. Put on one zero, their energies agreed within 0.13 meV per atom in nine of ten, but about one magnetic run in fifty ended in another state."}}, "run_times": {"relaxation_and_ground_state": ["The learned potential PET-MAD, first guess at the structure, which DFT may not use (18 atoms): 13 s on 4 vCPUs (AMD EPYC).", "r²SCAN+rVV10 single point, 4 runs (18 atoms): from 16 s (24 k-points, spin-polarised, light settings) to 22 s (100 k-points) on 16 vCPUs (Intel Xeon), summing to 74 s.", "r²SCAN+rVV10 single point, 2 runs (18 atoms, 24 k-points): 18 s (light settings) and 22 s on 4 vCPUs (Intel Xeon).", "r²SCAN+rVV10 relaxation (18 atoms, 48 k-points, 5 steps): 15 s on 16 vCPUs (Intel Xeon).", "r²SCAN+rVV10 single point with band energies, 5 runs (18 atoms, 60 k-points): from 14 s (bands at 10 k-points) to 24 s (bands at 109 k-points) on 16 vCPUs (Intel Xeon), summing to 86 s.", "r²SCAN+rVV10+SOC single point with band energies (18 atoms, 24 k-points, bands at 15 k-points): 71 s on 16 vCPUs (Intel Xeon).", "Together these used 69 vCPU-minutes."]}}